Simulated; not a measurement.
{"material": "Pnma LaLuO₃(100) on Fm-3m Ag(110)", "what": "A dielectric film's permittivity, and the inverse capacitance of its ideal interface, calculated in r²SCAN+rVV10", "check_against_measurements": "The interface capacitance from this method failed its check against measurements, so it is only an ideal, abrupt interface's and shouldn't be taken for a real device's. On six measured capacitors it did worse than guessing, being about 60 m²/F too low for two of amorphous Al₂O₃, for which sapphire stood in, and from 7 too low to 9 too high for the others. The permittivities were far better than guessing, but also missed the bars that were set beforehand: the static one through a few crystals with soft modes, and the electronic one narrowly.", "cell": {"method": "Both lattices are from r²SCAN+rVV10 in VASP, and the electrode is strained to fit the film. This is the pair's smallest fit, whose faces needn't be those that would grow. The learned potential PET-MAD, with D3's dispersion, relaxed 32 placings and chose the endings and how the two lie. r²SCAN+rVV10 in our DFT code then relaxed the stack to 0.01 eV/Å, within any symmetry that it nearly had, and with the electrode's last 3 Å held where that potential left it. The DFT runs have no spin. It wasn't searched for unstable modes, and nothing tests whether the two would react.", "film": {"bulk_lattice_lengths_A": [5.956, 8.295, 5.778], "atoms": 90, "thickness_between_outer_atoms_A": 25.7, "plane_at_the_interface_before_relaxing": "2 O"}, "electrode": {"bulk_lattice_lengths_A": [4.083, 4.083, 4.083], "atoms": 28, "thickness_between_outer_atoms_A": 8.4, "plane_at_the_interface_before_relaxing": "4 Ag", "strain_in_the_plane": "+1.6% and +0.1%"}, "shortest_distance_across": "2.22 Å, from the electrode's Ag to the film's O"}, "definitions": "The permittivity is along the film's normal. For a film of thickness t, 1/C per area is t/(ε ε₀) plus this one interface's inverse capacitance, and a capacitor's other interface adds its own. t counts from where the film would begin if all its atoms had the density of its middle, and each Å by which that plane is moved into the film adds 11.29/ε m²/F. A negative value only means that the film acts thinner than t. The added oxide thickness is the same quantity in Å of SiO₂. The electrode's imperfect screening is included. A small part of that, the Fermi level's rise within its bands, was worked out from its levels outside the program. Here t counts from 1.44 Å above the electrode's highest atom. Our DFT code's own output counts t from the input's dielectric_boundary, midway between the two sides, and lacks that small part, so it prints another value.", "with_relaxed_ions": {"method": "r²SCAN+rVV10, on 5×3 k-points with 0.15 eV of Gaussian smearing. A charged sheet over the film draws in 3×10¹² electrons per cm², and the values come from a straight line through the potential's change in the film. The ions relax in its field, at 0 K, with the film free along its normal and in shear but clamped in its plane. Constant forces cancel those that the first relaxation left.", "program": "Our DFT code (PAW, 500 eV)", "known_error": "The permittivity was a median of 4% from measurements at room temperature, on 39 crystals, but four of the five measured above 30 came out 18 to 110% too high. The inverse capacitance failed its check, and in trials on about 40 stacks a thicker film, a tighter relaxation or an electrode's finer k-mesh moved it by up to 0.8 m²/F, but for one that then fell into another structure.", "warnings": ["Some of these results are doubtful; see the notes after them."], "errors_from_the_lines_bend_and_any_leak_alone": {"permittivity": 0.3, "inverse_capacitance_m2_per_F": 0.08}, "static_permittivity": 25.5, "inverse_interface_capacitance_m2_per_F": 1.4, "added_oxide_thickness_A": 0.5, "notes_on_the_results": {"warnings": ["The gate stack's results may be inaccurate because the permittivity varies by 1.4% near the middle of the film. Use a thicker film of one material."]}}, "with_frozen_ions": {"method": "r²SCAN+rVV10, on 5×3 k-points with 0.15 eV of Gaussian smearing. A charged sheet over the film draws in 3×10¹² electrons per cm², and the values come from a straight line through the potential's change in the film. The ions are frozen.", "program": "Our DFT code (PAW, 500 eV)", "known_error": "The permittivity was 5% too high on average, against 36 measured crystals. This inverse capacitance wasn't compared with measurements. A k-mesh twice as fine moved it by up to 0.3 m²/F on ten electrodes. VASP repeated it within 0.5 on five of the six stacks that had a value in both codes.", "errors_from_the_lines_bend_and_any_leak_alone": {"permittivity": 0.003, "inverse_capacitance_m2_per_F": 0.02}, "electronic_permittivity": 4.44, "inverse_interface_capacitance_m2_per_F": 1.6, "added_oxide_thickness_A": 0.5}, "bulk_crystal": {"method": "The dielectric response of the film's bulk crystal in r²SCAN+rVV10, along the film's normal, at 0 K and in a fixed cell", "program": "our DFT code", "known_error": "Against measurements, the electronic value was 5% too high on average (41 crystals). The static one was a median of 5% off (43), but up to 60% too high where a mode is soft, and over three times too high in rutile.", "warnings": ["Some of these results are doubtful; see the notes after them."], "pressure_at_this_lattice_GPa": 2.5, "static_permittivity": 25.0, "electronic_permittivity": 4.44, "notes_on_the_results": {"warnings": ["The static dielectric tensor may be off by 0.1% because a polar mode is soft. Rerun with .accuracy('high') and without any SCF tolerance, then compare the two tensors."]}}, "structure": {"about": "As relaxed above. The first 90 atoms are the film's.", "cell_in_the_plane_A": [[5.778, 0.0], [0.0, 8.295]], "symbols": "O O La O Lu Lu O La O O O O La O Lu Lu O La O O O O La O Lu Lu O La O O O O La O Lu Lu O La O O O O La O Lu Lu O La O O O O La O Lu Lu O La O O O O La O Lu Lu O La O O O O La O Lu Lu O La O O O O La O Lu Lu O La O O Ag Ag Ag Ag Ag Ag Ag Ag Ag Ag Ag Ag Ag Ag Ag Ag Ag Ag Ag Ag Ag Ag Ag Ag Ag Ag Ag Ag", "positions_A": "3.59 4.01 42.23; 3.59 0.14 42.23; 2.87 6.22 41.59; 0.52 2.07 41.76; 5.54 0.10 41.34; 5.54 4.04 41.34; 5.18 6.22 41.24; 2.76 2.07 41.25; 1.57 4.68 40.20; 1.57 7.76 40.20; 4.62 3.66 39.52; 4.62 0.49 39.52; 0.04 6.22 38.75; 2.09 2.07 38.76; 2.78 0.02 38.43; 2.78 4.13 38.43; 3.47 6.22 38.23; 5.61 2.07 38.05; 1.05 4.67 37.20; 1.05 7.77 37.20; 3.91 3.63 36.59; 3.91 0.52 36.59; 2.70 6.22 35.74; 0.59 2.07 35.69; -0.10 -0.01 35.39; -0.10 4.16 35.39; 4.97 6.22 35.11; 2.88 2.07 35.09; 1.67 4.68 34.22; 1.67 7.76 34.22; 4.56 3.62 33.57; 4.56 0.52 33.57; -0.01 6.22 32.70; 2.10 2.07 32.70; 2.79 0.00 32.40; 2.79 4.15 32.40; 3.49 6.22 32.08; 5.60 2.07 32.08; 1.02 4.67 31.22; 1.02 7.78 31.22; 3.91 3.63 30.57; 3.91 0.52 30.57; 2.71 6.22 29.69; 0.59 2.07 29.69; -0.10 0.00 29.39; -0.10 4.15 29.39; 4.99 6.22 29.08; 2.87 2.07 29.08; 1.67 4.67 28.21; 1.67 7.77 28.21; 4.56 3.63 27.56; 4.56 0.52 27.56; -0.02 6.22 26.69; 2.10 2.07 26.68; 2.79 0.00 26.38; 2.79 4.15 26.38; 3.48 6.22 26.07; 5.60 2.07 26.07; 1.02 4.67 25.20; 1.02 7.77 25.20; 3.91 3.62 24.55; 3.91 0.53 24.55; 2.70 6.22 23.68; 0.60 2.07 23.67; -0.10 0.01 23.37; -0.10 4.14 23.37; 4.99 6.22 23.07; 2.88 2.07 23.05; 1.67 4.67 22.19; 1.67 7.78 22.19; 4.54 3.63 21.56; 4.54 0.52 21.56; -0.03 6.22 20.70; 2.11 2.07 20.62; 2.80 0.00 20.35; 2.80 4.14 20.35; 3.47 6.22 20.04; 5.57 2.07 20.04; 0.97 4.63 19.24; 0.97 7.82 19.24; 3.97 3.60 18.54; 3.97 0.54 18.54; 2.81 6.22 17.62; 0.50 2.07 17.63; -0.01 8.23 17.42; -0.01 4.22 17.42; 5.05 6.22 17.16; 2.75 2.07 17.09; 1.96 4.33 16.53; 1.96 8.11 16.53; 1.36 4.15 6.00; 2.81 2.07 7.29; 1.37 4.15 8.79; 2.82 2.07 10.20; 1.37 4.13 11.64; 2.84 2.07 13.12; 1.39 4.19 14.39; 1.36 8.29 6.00; 2.81 6.22 7.29; 1.37 8.29 8.79; 2.82 6.22 10.18; 1.37 0.02 11.64; 2.85 6.22 13.03; 1.39 8.25 14.39; 4.25 4.15 6.00; 5.70 2.07 7.29; 4.26 4.15 8.79; 5.70 2.07 10.21; 4.27 4.13 11.61; 5.72 2.07 13.16; 4.29 4.15 14.41; 4.25 8.29 6.00; 5.70 6.22 7.29; 4.26 8.29 8.79; 5.70 6.22 10.19; 4.27 0.01 11.61; 5.71 6.22 13.06; 4.29 8.29 14.41"}, "run_times": ["structure search with the learned potential PET-MAD and D3 (118 atoms): 214 s on 16 vCPUs (AMD EPYC).", "r²SCAN+rVV10 relaxation of the stack in our DFT code (118 atoms): 1,107 s on 16 vCPUs (AMD EPYC).", "r²SCAN+rVV10 gating of the stack with frozen ions in our DFT code (118 atoms): 775 s on 16 vCPUs (AMD EPYC).", "r²SCAN+rVV10 gating of the stack with relaxed ions in our DFT code (118 atoms): 2,135 s on 32 vCPUs (AMD EPYC).", "r²SCAN+rVV10 dielectric response of the bulk crystal in our DFT code (20 atoms): 229 s on 16 vCPUs (AMD EPYC)."]}